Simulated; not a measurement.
{"material": "amorphous Al₀.₇Si₀.₃O₁.₂N₀.₃ on 4H-SiC", "family": "amorphous insulators on GaN and silicon carbide", "design": {"channel": "4H-SiC", "host": "Al", "guest": "Si", "share": 0.3, "nitrogen": 0.2}, "what": "one periodic stack of amorphous Al₀.₇Si₀.₃O₁.₂N₀.₃ and 4H-SiC(0001), with two interfaces", "formula": "Al32C120H24N16O64Si134", "method": "Quenched from the melt with the learned potential PET-MAD, and partly relaxed in r²SCAN with the channel's inner planes held. The barriers use this stack's line-up, HSE06 edges for the channel, and dielectric-dependent PBE0 edges for the vibrating glass. The channel is two mirrored halves, whose backs are capped with hydrogen and face each other across a gap.", "check_against_measurements": {"summary": "Barriers for holes were compared with 18 photoemission values from three groups, mostly of simple oxides on GaN. A change of insulator within one group's values was 0.63 eV off, against 1.03 eV for predicting no change, but among the metal oxides alone it was hardly better than predicting no change. Barriers for electrons failed the same check (1.6 eV off, no better than no change), and oxynitrides, the interface's own dipole and the other properties are unchecked.", "properties": {"barrier for holes": {"bar": "missed, with an error in a change of 0.63 eV, where 0.5 was allowed and predicting no change gives 1.03", "least_change_taken_as_resolved": "0.65 eV"}}, "failed": {"barrier for electrons": "an error in a change of 1.63 eV, against a bar of 0.50 and 1.60 for predicting no change"}}, "known_limit": "Against 12 measured cases on GaN and SiC, ten of this method's conduction edges were within about 0.8 eV, as often high as low. MgO's was about 3 eV too low, and that of an oxide of Al and Ti 1.5 eV too high. So a change in the barrier for electrons between insulators was no better than predicting none.", "caveats": ["By our own rule, a cell is partly crystallised if its cations' strongest Bragg peak is over half a perfect crystal's. Glassy ones have 0.15 to 0.4 of it, and some lie between.", "The hybrid's gaps of these glasses can miss those of real films by about 2 eV either way. Silica's is 9.9 eV against a measured 8.9 (Afanas'ev and Stesmans, 2000), and MgO's barriers on GaN are 2.3 eV for holes and 0.1 for electrons, against a measured 1.2 and 2.8 (Supardan and colleagues, 2019)."], "against_photoemission": "This very pair wasn't compared. In the check's Al₂O₃ on 4H-SiC, the insulator's conduction edge over the channel's valence edge is 0.82 eV below one group's measured value, and the barrier for holes is 0.71 eV above one group's measured value. Nitrogen moves the valence edge, and this design may miss by another amount.", "quench_ps": 13.8, "partly_crystallised": false, "strongest_bragg_peak_of_the_cations": 0.218, "barriers_ev": {"electrons": 1.246, "holes": 2.082}, "r2scan_gap_at_one_k_point_ev": 1.858, "largest_force_left_ev_angstrom": 0.066, "structure_from_learned_potential": {"lattice_angstrom": [[9.228, 5.328, 0.0], [-9.228, 5.328, 0.0], [0.0, 0.0, 45.385]], "sites_fractional": [["Si", 0.0006, 0.5094, 0.605], ["Si", 0.1691, 0.8418, 0.603], ["Si", 0.9973, 0.0053, 0.6043], ["Si", 0.1672, 0.3478, 0.6071], ["Si", 0.3404, 0.6714, 0.6041], ["Si", 0.3346, 0.1755, 0.6034], ["Si", 0.5023, 0.504, 0.604], ["Si", 0.6683, 0.841, 0.6034], ["Si", 0.496, 0.0038, 0.6022], ["Si", 0.6633, 0.3324, 0.602], ["Si", 0.8335, 0.6723, 0.606], ["Si", 0.8336, 0.1695, 0.6025], ["C", 0.1702, 0.6714, 0.5913], ["C", 0.3328, 0.0066, 0.5888], ["C", 0.1653, 0.1755, 0.5921], ["C", 0.3354, 0.5044, 0.5901], ["C", 0.5, 0.8382, 0.5894], ["C", 0.5006, 0.3383, 0.5891], ["C", 0.6689, 0.6721, 0.591], ["C", 0.834, 0.004, 0.5883], ["C", 0.6652, 0.1669, 0.5893], ["C", 0.8334, 0.5051, 0.5905], ["C", 0.9992, 0.8376, 0.5906], ["C", 0.9999, 0.3416, 0.5912], ["Si", 0.1672, 0.6668, 0.5488], ["Si", 0.333, 0.0009, 0.5478], ["Si", 0.1661, 0.1688, 0.5493], ["Si", 0.3334, 0.5003, 0.5487], ["Si", 0.4999, 0.8338, 0.5481], ["Si", 0.4998, 0.3343, 0.548], ["Si", 0.6676, 0.6676, 0.5489], ["Si", 0.8335, 0.0003, 0.5478], ["Si", 0.6663, 0.1662, 0.5479], ["Si", 0.8338, 0.5013, 0.5486], ["Si", 0.9991, 0.8339, 0.5487], ["Si", 0.0005, 0.3352, 0.5489], ["C", 0.1667, 0.5, 0.5346], ["C", 0.3333, 0.8333, 0.5346], ["C", 0.1667, 1.0, 0.5346], ["C", 0.3333, 0.3333, 0.5346], ["C", 0.5, 0.6667, 0.5346], ["C", 0.5, 0.1667, 0.5346], ["C", 0.6667, 0.5, 0.5346], ["C", 0.8333, 0.8333, 0.5346], ["C", 0.6667, 1.0, 0.5346], ["C", 0.8333, 0.3333, 0.5346], ["C", 0.0, 0.6667, 0.5346], ["C", 0.0, 0.1667, 0.5346], ["Si", 0.1667, 0.5, 0.4929], ["Si", 0.3333, 0.8333, 0.4929], ["Si", 0.1667, 1.0, 0.4929], ["Si", 0.3333, 0.3333, 0.4929], ["Si", 0.5, 0.6667, 0.4929], ["Si", 0.5, 0.1667, 0.4929], ["Si", 0.6667, 0.5, 0.4929], ["Si", 0.8333, 0.8333, 0.4929], ["Si", 0.6667, 1.0, 0.4929], ["Si", 0.8333, 0.3333, 0.4929], ["Si", 0.0, 0.6667, 0.4929], ["Si", 0.0, 0.1667, 0.4929], ["C", 0.1667, 0.6667, 0.479], ["C", 0.3333, 0.0, 0.479], ["C", 0.1667, 0.1667, 0.479], ["C", 0.3333, 0.5, 0.479], ["C", 0.5, 0.8333, 0.479], ["C", 0.5, 0.3333, 0.479], ["C", 0.6667, 0.6667, 0.479], ["C", 0.8333, 0.0, 0.479], ["C", 0.6667, 0.1667, 0.479], ["C", 0.8333, 0.5, 0.479], ["C", 0.0, 0.8333, 0.479], ["C", 0.0, 0.3333, 0.479], ["Si", 0.1667, 0.6667, 0.4374], ["Si", 0.3333, 0.0, 0.4374], ["Si", 0.1667, 0.1667, 0.4374], ["Si", 0.3333, 0.5, 0.4374], ["Si", 0.5, 0.8333, 0.4374], ["Si", 0.5, 0.3333, 0.4374], ["Si", 0.6667, 0.6667, 0.4374], ["Si", 0.8333, 0.0, 0.4374], ["Si", 0.6667, 0.1667, 0.4374], ["Si", 0.8333, 0.5, 0.4374], ["Si", 0.0, 0.8333, 0.4374], ["Si", 0.0, 0.3333, 0.4374], ["C", 1.0, 0.5, 0.4236], ["C", 0.1667, 0.8333, 0.4236], ["C", 0.0, 0.0, 0.4236], ["C", 0.1667, 0.3333, 0.4236], ["C", 0.3333, 0.6667, 0.4236], ["C", 0.3333, 0.1667, 0.4236], ["C", 0.5, 0.5, 0.4236], ["C", 0.6667, 0.8333, 0.4236], ["C", 0.5, 1.0, 0.4236], ["C", 0.6667, 0.3333, 0.4236], ["C", 0.8333, 0.6667, 0.4236], ["C", 0.8333, 0.1667, 0.4236], ["Si", 1.0, 0.5, 0.3819], ["Si", 0.1667, 0.8333, 0.3819], ["Si", 0.0, 0.0, 0.3819], ["Si", 0.1667, 0.3333, 0.3819], ["Si", 0.3333, 0.6667, 0.3819], ["Si", 0.3333, 0.1667, 0.3819], ["Si", 0.5, 0.5, 0.3819], ["Si", 0.6667, 0.8333, 0.3819], ["Si", 0.5, 1.0, 0.3819], ["Si", 0.6667, 0.3333, 0.3819], ["Si", 0.8333, 0.6667, 0.3819], ["Si", 0.8333, 0.1667, 0.3819], ["C", 0.1667, 0.6667, 0.368], ["C", 0.3333, 0.0, 0.368], ["C", 0.1667, 0.1667, 0.368], ["C", 0.3333, 0.5, 0.368], ["C", 0.5, 0.8333, 0.368], ["C", 0.5, 0.3333, 0.368], ["C", 0.6667, 0.6667, 0.368], ["C", 0.8333, 0.0, 0.368], ["C", 0.6667, 0.1667, 0.368], ["C", 0.8333, 0.5, 0.368], ["C", 0.0, 0.8333, 0.368], ["C", 0.0, 0.3333, 0.368], ["H", 0.1667, 0.6667, 0.3444], ["H", 0.3333, 0.0, 0.3444], ["H", 0.1667, 0.1667, 0.3444], ["H", 0.3333, 0.5, 0.3444], ["H", 0.5, 0.8333, 0.3444], ["H", 0.5, 0.3333, 0.3444], ["H", 0.6667, 0.6667, 0.3444], ["H", 0.8333, 0.0, 0.3444], ["H", 0.6667, 0.1667, 0.3444], ["H", 0.8333, 0.5, 0.3444], ["H", 0.0, 0.8333, 0.3444], ["H", 0.0, 0.3333, 0.3444], ["Si", 0.999, 0.4959, 0.9988], ["Si", 0.1646, 0.833, 0.0075], ["Si", 0.9992, 0.0061, 0.0005], ["Si", 0.1647, 0.3328, 0.9991], ["Si", 0.3322, 0.6624, 0.9991], ["Si", 0.33, 0.1663, 0.9983], ["Si", 0.4972, 0.4999, 0.0009], ["Si", 0.6645, 0.8292, 0.0017], ["Si", 0.4951, 0.9894, 0.9986], ["Si", 0.6636, 0.3376, 0.9992], ["Si", 0.8333, 0.6679, 0.9998], ["Si", 0.8263, 0.165, 0.9974], ["C", 0.165, 0.6653, 0.0132], ["C", 0.3328, 0.0004, 0.013], ["C", 0.1677, 0.1686, 0.0139], ["C", 0.3302, 0.4987, 0.0143], ["C", 0.496, 0.8278, 0.0144], ["C", 0.4965, 0.3308, 0.0134], ["C", 0.6672, 0.6643, 0.0148], ["C", 0.8311, 0.0014, 0.0139], ["C", 0.6601, 0.1658, 0.012], ["C", 0.8343, 0.5004, 0.0128], ["C", 0.9989, 0.836, 0.0139], ["C", 0.9961, 0.3305, 0.0132], ["Si", 0.1665, 0.6656, 0.056], ["Si", 0.3343, 0.0013, 0.0558], ["Si", 0.1672, 0.1682, 0.0553], ["Si", 0.3329, 0.4999, 0.0554], ["Si", 0.4994, 0.8321, 0.0555], ["Si", 0.4992, 0.3326, 0.0552], ["Si", 0.6666, 0.666, 0.0558], ["Si", 0.8332, 0.0014, 0.0553], ["Si", 0.6658, 0.1665, 0.0545], ["Si", 0.8332, 0.4992, 0.055], ["Si", 0.9991, 0.8339, 0.0563], ["Si", 0.9987, 0.3321, 0.0548], ["C", 0.1667, 0.5, 0.0692], ["C", 0.3333, 0.8333, 0.0692], ["C", 0.1667, 1.0, 0.0692], ["C", 0.3333, 0.3333, 0.0692], ["C", 0.5, 0.6667, 0.0692], ["C", 0.5, 0.1667, 0.0692], ["C", 0.6667, 0.5, 0.0692], ["C", 0.8333, 0.8333, 0.0692], ["C", 0.6667, 1.0, 0.0692], ["C", 0.8333, 0.3333, 0.0692], ["C", 0.0, 0.6667, 0.0692], ["C", 0.0, 0.1667, 0.0692], ["Si", 0.1667, 0.5, 0.111], ["Si", 0.3333, 0.8333, 0.111], ["Si", 0.1667, 1.0, 0.111], ["Si", 0.3333, 0.3333, 0.111], ["Si", 0.5, 0.6667, 0.111], ["Si", 0.5, 0.1667, 0.111], ["Si", 0.6667, 0.5, 0.111], ["Si", 0.8333, 0.8333, 0.111], ["Si", 0.6667, 1.0, 0.111], ["Si", 0.8333, 0.3333, 0.111], ["Si", 0.0, 0.6667, 0.111], ["Si", 0.0, 0.1667, 0.111], ["C", 0.1667, 0.6667, 0.1249], ["C", 0.3333, 0.0, 0.1249], ["C", 0.1667, 0.1667, 0.1249], ["C", 0.3333, 0.5, 0.1249], ["C", 0.5, 0.8333, 0.1249], ["C", 0.5, 0.3333, 0.1249], ["C", 0.6667, 0.6667, 0.1249], ["C", 0.8333, 0.0, 0.1249], ["C", 0.6667, 0.1667, 0.1249], ["C", 0.8333, 0.5, 0.1249], ["C", 0.0, 0.8333, 0.1249], ["C", 0.0, 0.3333, 0.1249], ["Si", 0.1667, 0.6667, 0.1664], ["Si", 0.3333, 0.0, 0.1664], ["Si", 0.1667, 0.1667, 0.1664], ["Si", 0.3333, 0.5, 0.1664], ["Si", 0.5, 0.8333, 0.1664], ["Si", 0.5, 0.3333, 0.1664], ["Si", 0.6667, 0.6667, 0.1664], ["Si", 0.8333, 0.0, 0.1664], ["Si", 0.6667, 0.1667, 0.1664], ["Si", 0.8333, 0.5, 0.1664], ["Si", 0.0, 0.8333, 0.1664], ["Si", 0.0, 0.3333, 0.1664], ["C", 1.0, 0.5, 0.1802], ["C", 0.1667, 0.8333, 0.1802], ["C", 0.0, 0.0, 0.1802], ["C", 0.1667, 0.3333, 0.1802], ["C", 0.3333, 0.6667, 0.1802], ["C", 0.3333, 0.1667, 0.1802], ["C", 0.5, 0.5, 0.1802], ["C", 0.6667, 0.8333, 0.1802], ["C", 0.5, 1.0, 0.1802], ["C", 0.6667, 0.3333, 0.1802], ["C", 0.8333, 0.6667, 0.1802], ["C", 0.8333, 0.1667, 0.1802], ["Si", 1.0, 0.5, 0.2219], ["Si", 0.1667, 0.8333, 0.2219], ["Si", 0.0, 0.0, 0.2219], ["Si", 0.1667, 0.3333, 0.2219], ["Si", 0.3333, 0.6667, 0.2219], ["Si", 0.3333, 0.1667, 0.2219], ["Si", 0.5, 0.5, 0.2219], ["Si", 0.6667, 0.8333, 0.2219], ["Si", 0.5, 1.0, 0.2219], ["Si", 0.6667, 0.3333, 0.2219], ["Si", 0.8333, 0.6667, 0.2219], ["Si", 0.8333, 0.1667, 0.2219], ["C", 0.1667, 0.6667, 0.2358], ["C", 0.3333, 0.0, 0.2358], ["C", 0.1667, 0.1667, 0.2358], ["C", 0.3333, 0.5, 0.2358], ["C", 0.5, 0.8333, 0.2358], ["C", 0.5, 0.3333, 0.2358], ["C", 0.6667, 0.6667, 0.2358], ["C", 0.8333, 0.0, 0.2358], ["C", 0.6667, 0.1667, 0.2358], ["C", 0.8333, 0.5, 0.2358], ["C", 0.0, 0.8333, 0.2358], ["C", 0.0, 0.3333, 0.2358], ["H", 0.1667, 0.6667, 0.2594], ["H", 0.3333, 0.0, 0.2594], ["H", 0.1667, 0.1667, 0.2594], ["H", 0.3333, 0.5, 0.2594], ["H", 0.5, 0.8333, 0.2594], ["H", 0.5, 0.3333, 0.2594], ["H", 0.6667, 0.6667, 0.2594], ["H", 0.8333, 0.0, 0.2594], ["H", 0.6667, 0.1667, 0.2594], ["H", 0.8333, 0.5, 0.2594], ["H", 0.0, 0.8333, 0.2594], ["H", 0.0, 0.3333, 0.2594], ["Al", 0.7585, 0.9172, 0.89], ["Al", 0.1831, 0.6099, 0.7247], ["O", 0.4357, 0.8575, 0.7824], ["O", 0.0522, 0.7644, 0.6922], ["O", 0.5499, 0.1525, 0.9253], ["N", 0.3305, 0.3017, 0.7384], ["N", 0.7967, 0.2611, 0.847], ["O", 0.9829, 0.5146, 0.735], ["O", 0.3282, 0.9396, 0.9084], ["O", 0.8477, 0.9029, 0.7622], ["Al", 0.8372, 0.7398, 0.9305], ["Al", 0.1577, 0.1681, 0.9466], ["O", 0.3789, 0.9195, 0.8367], ["Si", 0.1655, 0.4879, 0.948], ["O", 0.6488, 0.6482, 0.8109], ["O", 0.2952, 0.0451, 0.6938], ["Al", 0.3722, 0.1332, 0.9148], ["O", 0.3033, 0.6336, 0.9635], ["O", 0.6631, 0.3214, 0.6374], ["O", 0.6812, 0.7543, 0.8687], ["O", 0.4719, 0.1051, 0.7496], ["Al", 0.9918, 0.0822, 0.8176], ["O", 0.0083, 0.0219, 0.9649], ["N", 0.8742, 0.148, 0.8011], ["O", 0.8638, 0.8902, 0.8193], ["O", 0.8405, 0.1587, 0.6382], ["O", 0.1238, 0.9284, 0.8635], ["Al", 0.6711, 0.8036, 0.8319], ["O", 0.1906, 0.7332, 0.871], ["O", 0.4993, 0.5044, 0.6397], ["N", 0.4691, 0.5294, 0.696], ["Al", 0.9904, 0.1911, 0.7028], ["O", 0.9693, 0.3424, 0.6902], ["O", 0.6294, 0.1603, 0.7972], ["O", 0.4608, 0.7065, 0.8217], ["N", 0.146, 0.1918, 0.8417], ["O", 0.6704, 0.3628, 0.9621], ["Al", 0.4864, 0.9665, 0.9264], ["O", 0.2092, 0.5772, 0.6869], ["N", 0.8453, 0.6603, 0.6452], ["Si", 0.6802, 0.0326, 0.7059], ["Al", 0.7462, 0.6263, 0.878], ["O", 0.9184, 0.7113, 0.899], ["O", 0.3439, 0.1716, 0.6388], ["O", 0.6742, 0.4284, 0.8698], ["O", 0.9098, 0.0381, 0.8709], ["Si", 0.7947, 0.3687, 0.8739], ["O", 0.1704, 0.5051, 0.9127], ["O", 0.7038, 0.193, 0.7076], ["Al", 0.3011, 0.9451, 0.8685], ["O", 0.5368, 0.5906, 0.7579], ["O", 0.6354, 0.949, 0.9123], ["N", 0.8003, 0.1542, 0.9599], ["Al", 0.9749, 0.4065, 0.8306], ["N", 0.9785, 0.1612, 0.7421], ["O", 0.1147, 0.0983, 0.785], ["Si", 0.1774, 0.8869, 0.7144], ["O", 0.499, 0.4991, 0.9658], ["Si", 0.8274, 0.0089, 0.6535], ["Al", 0.4756, 0.3315, 0.8742], ["Al", 0.7432, 0.7113, 0.7516], ["O", 0.6723, 0.5953, 0.9157], ["O", 0.8406, 0.9015, 0.9221], ["Al", 0.3265, 0.0203, 0.6555], ["O", 0.1594, 0.4547, 0.8462], ["O", 0.471, 0.9892, 0.6395], ["N", 0.1645, 0.3352, 0.9608], ["Al", 0.4748, 0.5809, 0.7958], ["Si", 0.7346, 0.1387, 0.8199], ["N", 0.1787, 0.3964, 0.644], ["Si", 0.4557, 0.859, 0.8167], ["Si", 0.5717, 0.2307, 0.7722], ["O", 0.6341, 0.9575, 0.8291], ["O", 0.8524, 0.6824, 0.9647], ["Si", 0.3991, 0.4882, 0.7306], ["N", 0.8233, 0.0304, 0.6899], ["N", 0.6709, 0.8656, 0.6408], ["Al", 0.8954, 0.5144, 0.7688], ["Al", 0.0273, 0.7381, 0.8683], ["O", 0.3963, 0.1443, 0.8729], ["Al", 0.8129, 0.0675, 0.7635], ["Al", 0.7971, 0.4669, 0.6547], ["Al", 0.508, 0.8552, 0.656], ["O", 0.1794, 0.1194, 0.9105], ["O", 0.4553, 0.3294, 0.9132], ["Al", 0.1458, 0.5564, 0.8786], ["O", 0.0228, 0.4937, 0.9628], ["N", 0.2612, 0.8086, 0.7308], ["Al", 0.8171, 0.3733, 0.7158], ["O", 0.968, 0.0004, 0.6402], ["O", 0.4745, 0.286, 0.789], ["Si", 0.0862, 0.4537, 0.6657], ["O", 0.9721, 0.4975, 0.8002], ["O", 0.2853, 0.539, 0.7409], ["N", 0.1252, 0.9975, 0.7319], ["O", 0.6471, 0.982, 0.7421], ["Al", 0.3028, 0.2562, 0.7787], ["O", 0.3122, 0.157, 0.9619], ["O", 0.7659, 0.7029, 0.7155], ["O", 0.525, 0.9134, 0.6921], ["Al", 0.6612, 0.5777, 0.6902], ["Al", 0.7258, 0.254, 0.9394], ["Si", 0.0237, 0.7216, 0.6575], ["Al", 0.4404, 0.9282, 0.748], ["Al", 0.3662, 0.5156, 0.6616], ["O", 0.3758, 0.684, 0.6409], ["Al", 0.8383, 0.7156, 0.8109], ["O", 0.4034, 0.429, 0.8571], ["O", 0.9634, 0.5037, 0.8653], ["O", 0.4661, 0.9472, 0.9644], ["Si", 0.2545, 0.3666, 0.8386], ["Si", 0.0189, 0.0344, 0.7533], ["O", 0.6643, 0.8259, 0.9665], ["Al", 0.7574, 0.9774, 0.9449], ["O", 0.1549, 0.2058, 0.6906], ["O", 0.7246, 0.3625, 0.7556], ["N", 0.9963, 0.5299, 0.6461], ["O", 0.8723, 0.6687, 0.8449], ["Al", 0.0912, 0.0726, 0.8747], ["O", 0.8518, 0.6572, 0.7749], ["O", 0.8128, 0.3446, 0.9077], ["N", 0.1719, 0.8513, 0.6407], ["Al", 0.5754, 0.4472, 0.9392], ["O", 0.3139, 0.4087, 0.8023], ["O", 0.7478, 0.4618, 0.6917], ["Si", 0.2405, 0.1613, 0.7133]]}, "structure_after_r2scan": {"lattice_angstrom": [[9.228, 5.328, 0.0], [-9.228, 5.328, 0.0], [0.0, 0.0, 45.385]], "sites_fractional": [["Si", 0.0016, 0.5059, 0.6047], ["Si", 0.1694, 0.8392, 0.6028], ["Si", 0.998, 0.0028, 0.6039], ["Si", 0.1684, 0.3441, 0.6068], ["Si", 0.3404, 0.6688, 0.604], ["Si", 0.3351, 0.1727, 0.6035], ["Si", 0.502, 0.502, 0.604], ["Si", 0.6686, 0.8384, 0.6032], ["Si", 0.4969, 0.0015, 0.6021], ["Si", 0.6635, 0.3303, 0.6021], ["Si", 0.8349, 0.6695, 0.6059], ["Si", 0.8344, 0.1672, 0.6026], ["C", 0.1704, 0.6693, 0.5912], ["C", 0.3336, 0.0045, 0.5888], ["C", 0.1662, 0.1727, 0.5919], ["C", 0.3354, 0.5022, 0.5899], ["C", 0.5001, 0.836, 0.5893], ["C", 0.5007, 0.3363, 0.5892], ["C", 0.6694, 0.6697, 0.591], ["C", 0.8347, 0.0023, 0.5882], ["C", 0.666, 0.1652, 0.5895], ["C", 0.834, 0.5024, 0.5904], ["C", 0.9999, 0.8357, 0.5905], ["C", 0.0004, 0.3386, 0.5911], ["Si", 0.1673, 0.6664, 0.5488], ["Si", 0.3332, 0.0007, 0.5478], ["Si", 0.1664, 0.1683, 0.5493], ["Si", 0.3334, 0.5, 0.5486], ["Si", 0.4999, 0.8335, 0.548], ["Si", 0.4998, 0.3339, 0.5481], ["Si", 0.6677, 0.6671, 0.5489], ["Si", 0.8335, 0.0, 0.5477], ["Si", 0.6663, 0.1657, 0.548], ["Si", 0.8337, 0.5007, 0.5486], ["Si", 0.9991, 0.8335, 0.5487], ["Si", 0.0005, 0.3346, 0.5489], ["C", 0.1667, 0.5, 0.5346], ["C", 0.3333, 0.8333, 0.5346], ["C", 0.1667, 1.0, 0.5346], ["C", 0.3333, 0.3333, 0.5346], ["C", 0.5, 0.6667, 0.5346], ["C", 0.5, 0.1667, 0.5346], ["C", 0.6667, 0.5, 0.5346], ["C", 0.8333, 0.8333, 0.5346], ["C", 0.6667, 1.0, 0.5346], ["C", 0.8333, 0.3333, 0.5346], ["C", 0.0, 0.6667, 0.5346], ["C", 0.0, 0.1667, 0.5346], ["Si", 0.1667, 0.5, 0.4929], ["Si", 0.3333, 0.8333, 0.4929], ["Si", 0.1667, 1.0, 0.4929], ["Si", 0.3333, 0.3333, 0.4929], ["Si", 0.5, 0.6667, 0.4929], ["Si", 0.5, 0.1667, 0.4929], ["Si", 0.6667, 0.5, 0.4929], ["Si", 0.8333, 0.8333, 0.4929], ["Si", 0.6667, 1.0, 0.4929], ["Si", 0.8333, 0.3333, 0.4929], ["Si", 0.0, 0.6667, 0.4929], ["Si", 0.0, 0.1667, 0.4929], ["C", 0.1667, 0.6667, 0.479], ["C", 0.3333, 0.0, 0.479], ["C", 0.1667, 0.1667, 0.479], ["C", 0.3333, 0.5, 0.479], ["C", 0.5, 0.8333, 0.479], ["C", 0.5, 0.3333, 0.479], ["C", 0.6667, 0.6667, 0.479], ["C", 0.8333, 0.0, 0.479], ["C", 0.6667, 0.1667, 0.479], ["C", 0.8333, 0.5, 0.479], ["C", 0.0, 0.8333, 0.479], ["C", 0.0, 0.3333, 0.479], ["Si", 0.1667, 0.6667, 0.4374], ["Si", 0.3333, 0.0, 0.4374], ["Si", 0.1667, 0.1667, 0.4374], ["Si", 0.3333, 0.5, 0.4374], ["Si", 0.5, 0.8333, 0.4374], ["Si", 0.5, 0.3333, 0.4374], ["Si", 0.6667, 0.6667, 0.4374], ["Si", 0.8333, 0.0, 0.4374], ["Si", 0.6667, 0.1667, 0.4374], ["Si", 0.8333, 0.5, 0.4374], ["Si", 0.0, 0.8333, 0.4374], ["Si", 0.0, 0.3333, 0.4374], ["C", 1.0, 0.5, 0.4236], ["C", 0.1667, 0.8333, 0.4236], ["C", 0.0, 0.0, 0.4236], ["C", 0.1667, 0.3333, 0.4236], ["C", 0.3333, 0.6667, 0.4236], ["C", 0.3333, 0.1667, 0.4236], ["C", 0.5, 0.5, 0.4236], ["C", 0.6667, 0.8333, 0.4236], ["C", 0.5, 1.0, 0.4236], ["C", 0.6667, 0.3333, 0.4236], ["C", 0.8333, 0.6667, 0.4236], ["C", 0.8333, 0.1667, 0.4236], ["Si", 1.0, 0.5, 0.3819], ["Si", 0.1667, 0.8333, 0.3819], ["Si", 0.0, 0.0, 0.3819], ["Si", 0.1667, 0.3333, 0.3819], ["Si", 0.3333, 0.6667, 0.3819], ["Si", 0.3333, 0.1667, 0.3819], ["Si", 0.5, 0.5, 0.3819], ["Si", 0.6667, 0.8333, 0.3819], ["Si", 0.5, 1.0, 0.3819], ["Si", 0.6667, 0.3333, 0.3819], ["Si", 0.8333, 0.6667, 0.3819], ["Si", 0.8333, 0.1667, 0.3819], ["C", 0.1667, 0.6667, 0.368], ["C", 0.3333, 0.0, 0.368], ["C", 0.1667, 0.1667, 0.368], ["C", 0.3333, 0.5, 0.368], ["C", 0.5, 0.8333, 0.368], ["C", 0.5, 0.3333, 0.368], ["C", 0.6667, 0.6667, 0.368], ["C", 0.8333, 0.0, 0.368], ["C", 0.6667, 0.1667, 0.368], ["C", 0.8333, 0.5, 0.368], ["C", 0.0, 0.8333, 0.368], ["C", 0.0, 0.3333, 0.368], ["H", 0.1667, 0.6667, 0.3444], ["H", 0.3333, 0.0, 0.3444], ["H", 0.1667, 0.1667, 0.3444], ["H", 0.3333, 0.5, 0.3444], ["H", 0.5, 0.8333, 0.3444], ["H", 0.5, 0.3333, 0.3444], ["H", 0.6667, 0.6667, 0.3444], ["H", 0.8333, 0.0, 0.3444], ["H", 0.6667, 0.1667, 0.3444], ["H", 0.8333, 0.5, 0.3444], ["H", 0.0, 0.8333, 0.3444], ["H", 0.0, 0.3333, 0.3444], ["Si", 0.0005, 0.494, 0.9988], ["Si", 0.1657, 0.8316, 0.0072], ["Si", 0.9977, 0.0043, 0.0007], ["Si", 0.1659, 0.3305, 0.9991], ["Si", 0.3332, 0.6609, 0.9992], ["Si", 0.3298, 0.1626, 0.999], ["Si", 0.4986, 0.4977, 0.0005], ["Si", 0.6652, 0.8275, 0.0015], ["Si", 0.4955, 0.9873, 0.9989], ["Si", 0.6644, 0.3344, 0.9993], ["Si", 0.8347, 0.6654, 0.9999], ["Si", 0.8272, 0.1625, 0.9976], ["C", 0.1656, 0.6639, 0.0132], ["C", 0.3337, 0.9983, 0.0135], ["C", 0.1673, 0.1657, 0.0141], ["C", 0.3319, 0.4971, 0.0142], ["C", 0.4972, 0.826, 0.0144], ["C", 0.4971, 0.3287, 0.0134], ["C", 0.6677, 0.6623, 0.0145], ["C", 0.8308, 0.9991, 0.0144], ["C", 0.6609, 0.1639, 0.0121], ["C", 0.835, 0.4978, 0.0128], ["C", 0.9997, 0.8351, 0.0137], ["C", 0.9974, 0.3287, 0.0133], ["Si", 0.1666, 0.6655, 0.0559], ["Si", 0.3342, 0.0007, 0.0559], ["Si", 0.167, 0.1676, 0.0554], ["Si", 0.3334, 0.4997, 0.0553], ["Si", 0.4995, 0.8315, 0.0554], ["Si", 0.4992, 0.3322, 0.0551], ["Si", 0.6666, 0.6655, 0.0555], ["Si", 0.8331, 0.001, 0.0554], ["Si", 0.6658, 0.1661, 0.0545], ["Si", 0.8333, 0.4987, 0.0549], ["Si", 0.9994, 0.8339, 0.0562], ["Si", 0.9988, 0.3317, 0.0548], ["C", 0.1667, 0.5, 0.0692], ["C", 0.3333, 0.8333, 0.0692], ["C", 0.1667, 1.0, 0.0692], ["C", 0.3333, 0.3333, 0.0692], ["C", 0.5, 0.6667, 0.0692], ["C", 0.5, 0.1667, 0.0692], ["C", 0.6667, 0.5, 0.0692], ["C", 0.8333, 0.8333, 0.0692], ["C", 0.6667, 1.0, 0.0692], ["C", 0.8333, 0.3333, 0.0692], ["C", 0.0, 0.6667, 0.0692], ["C", 0.0, 0.1667, 0.0692], ["Si", 0.1667, 0.5, 0.111], ["Si", 0.3333, 0.8333, 0.111], ["Si", 0.1667, 1.0, 0.111], ["Si", 0.3333, 0.3333, 0.111], ["Si", 0.5, 0.6667, 0.111], ["Si", 0.5, 0.1667, 0.111], ["Si", 0.6667, 0.5, 0.111], ["Si", 0.8333, 0.8333, 0.111], ["Si", 0.6667, 1.0, 0.111], ["Si", 0.8333, 0.3333, 0.111], ["Si", 0.0, 0.6667, 0.111], ["Si", 0.0, 0.1667, 0.111], ["C", 0.1667, 0.6667, 0.1249], ["C", 0.3333, 0.0, 0.1249], ["C", 0.1667, 0.1667, 0.1249], ["C", 0.3333, 0.5, 0.1249], ["C", 0.5, 0.8333, 0.1249], ["C", 0.5, 0.3333, 0.1249], ["C", 0.6667, 0.6667, 0.1249], ["C", 0.8333, 0.0, 0.1249], ["C", 0.6667, 0.1667, 0.1249], ["C", 0.8333, 0.5, 0.1249], ["C", 0.0, 0.8333, 0.1249], ["C", 0.0, 0.3333, 0.1249], ["Si", 0.1667, 0.6667, 0.1664], ["Si", 0.3333, 0.0, 0.1664], ["Si", 0.1667, 0.1667, 0.1664], ["Si", 0.3333, 0.5, 0.1664], ["Si", 0.5, 0.8333, 0.1664], ["Si", 0.5, 0.3333, 0.1664], ["Si", 0.6667, 0.6667, 0.1664], ["Si", 0.8333, 0.0, 0.1664], ["Si", 0.6667, 0.1667, 0.1664], ["Si", 0.8333, 0.5, 0.1664], ["Si", 0.0, 0.8333, 0.1664], ["Si", 0.0, 0.3333, 0.1664], ["C", 1.0, 0.5, 0.1802], ["C", 0.1667, 0.8333, 0.1802], ["C", 0.0, 0.0, 0.1802], ["C", 0.1667, 0.3333, 0.1802], ["C", 0.3333, 0.6667, 0.1802], ["C", 0.3333, 0.1667, 0.1802], ["C", 0.5, 0.5, 0.1802], ["C", 0.6667, 0.8333, 0.1802], ["C", 0.5, 1.0, 0.1802], ["C", 0.6667, 0.3333, 0.1802], ["C", 0.8333, 0.6667, 0.1802], ["C", 0.8333, 0.1667, 0.1802], ["Si", 1.0, 0.5, 0.2219], ["Si", 0.1667, 0.8333, 0.2219], ["Si", 0.0, 0.0, 0.2219], ["Si", 0.1667, 0.3333, 0.2219], ["Si", 0.3333, 0.6667, 0.2219], ["Si", 0.3333, 0.1667, 0.2219], ["Si", 0.5, 0.5, 0.2219], ["Si", 0.6667, 0.8333, 0.2219], ["Si", 0.5, 1.0, 0.2219], ["Si", 0.6667, 0.3333, 0.2219], ["Si", 0.8333, 0.6667, 0.2219], ["Si", 0.8333, 0.1667, 0.2219], ["C", 0.1667, 0.6667, 0.2358], ["C", 0.3333, 0.0, 0.2358], ["C", 0.1667, 0.1667, 0.2358], ["C", 0.3333, 0.5, 0.2358], ["C", 0.5, 0.8333, 0.2358], ["C", 0.5, 0.3333, 0.2358], ["C", 0.6667, 0.6667, 0.2358], ["C", 0.8333, 0.0, 0.2358], ["C", 0.6667, 0.1667, 0.2358], ["C", 0.8333, 0.5, 0.2358], ["C", 0.0, 0.8333, 0.2358], ["C", 0.0, 0.3333, 0.2358], ["H", 0.1667, 0.6667, 0.2594], ["H", 0.3333, 0.0, 0.2594], ["H", 0.1667, 0.1667, 0.2594], ["H", 0.3333, 0.5, 0.2594], ["H", 0.5, 0.8333, 0.2594], ["H", 0.5, 0.3333, 0.2594], ["H", 0.6667, 0.6667, 0.2594], ["H", 0.8333, 0.0, 0.2594], ["H", 0.6667, 0.1667, 0.2594], ["H", 0.8333, 0.5, 0.2594], ["H", 0.0, 0.8333, 0.2594], ["H", 0.0, 0.3333, 0.2594], ["Al", 0.7624, 0.903, 0.8906], ["Al", 0.1866, 0.5973, 0.7251], ["O", 0.4373, 0.8406, 0.7829], ["O", 0.0562, 0.7535, 0.6923], ["O", 0.5557, 0.1432, 0.9249], ["N", 0.3336, 0.2875, 0.739], ["N", 0.8008, 0.2451, 0.8473], ["O", 0.987, 0.5014, 0.7353], ["O", 0.3367, 0.9261, 0.9089], ["O", 0.8505, 0.8875, 0.7627], ["Al", 0.8417, 0.7219, 0.93], ["Al", 0.1603, 0.1638, 0.9465], ["O", 0.3869, 0.9061, 0.8375], ["Si", 0.1684, 0.4835, 0.9482], ["O", 0.6552, 0.6349, 0.8107], ["O", 0.2987, 0.0351, 0.694], ["Al", 0.3752, 0.1179, 0.9148], ["O", 0.3051, 0.6305, 0.9635], ["O", 0.6644, 0.3206, 0.6375], ["O", 0.6867, 0.74, 0.869], ["O", 0.4743, 0.0896, 0.7503], ["Al", 0.9972, 0.0668, 0.8177], ["O", 0.9986, 0.0248, 0.9649], ["N", 0.8791, 0.1323, 0.8015], ["O", 0.8706, 0.8755, 0.8198], ["O", 0.8427, 0.1551, 0.6384], ["O", 0.128, 0.9115, 0.8646], ["Al", 0.678, 0.7894, 0.8322], ["O", 0.1966, 0.7182, 0.871], ["O", 0.4975, 0.5016, 0.6396], ["N", 0.468, 0.5148, 0.6966], ["Al", 0.9931, 0.1801, 0.7031], ["O", 0.9706, 0.3328, 0.6904], ["O", 0.6346, 0.1442, 0.7974], ["O", 0.4665, 0.6912, 0.8221], ["N", 0.1522, 0.174, 0.8418], ["O", 0.6703, 0.354, 0.962], ["Al", 0.4978, 0.9579, 0.9272], ["O", 0.2135, 0.5635, 0.6873], ["N", 0.8507, 0.6561, 0.6448], ["Si", 0.6826, 0.0203, 0.7063], ["Al", 0.7507, 0.6104, 0.8779], ["O", 0.9224, 0.6906, 0.8991], ["O", 0.3435, 0.1664, 0.6389], ["O", 0.6782, 0.4123, 0.8699], ["O", 0.9143, 0.0236, 0.8715], ["Si", 0.8005, 0.3542, 0.8741], ["O", 0.1742, 0.4961, 0.9129], ["O", 0.7079, 0.1809, 0.7091], ["Al", 0.306, 0.9284, 0.8692], ["O", 0.5381, 0.5743, 0.7585], ["O", 0.6481, 0.9431, 0.9132], ["N", 0.8035, 0.148, 0.9602], ["Al", 0.9793, 0.3888, 0.8306], ["N", 0.9794, 0.1444, 0.7421], ["O", 0.1193, 0.0843, 0.785], ["Si", 0.1815, 0.8748, 0.7146], ["O", 0.5022, 0.4935, 0.9654], ["Si", 0.8284, 0.004, 0.6532], ["Al", 0.4801, 0.3156, 0.8744], ["Al", 0.7451, 0.6954, 0.7527], ["O", 0.6761, 0.5791, 0.9156], ["O", 0.8472, 0.8841, 0.922], ["Al", 0.3272, 0.0153, 0.6552], ["O", 0.164, 0.4371, 0.8464], ["O", 0.4717, 0.9852, 0.6395], ["N", 0.1679, 0.3315, 0.9608], ["Al", 0.4788, 0.5646, 0.7965], ["Si", 0.7397, 0.1232, 0.8202], ["N", 0.1795, 0.3893, 0.6439], ["Si", 0.4605, 0.8433, 0.8171], ["Si", 0.5763, 0.2158, 0.7727], ["O", 0.6395, 0.9416, 0.829], ["O", 0.8595, 0.6775, 0.965], ["Si", 0.3991, 0.4727, 0.7312], ["N", 0.8256, 0.0214, 0.6896], ["N", 0.6717, 0.8633, 0.6404], ["Al", 0.8987, 0.4985, 0.7692], ["Al", 0.032, 0.7204, 0.8684], ["O", 0.399, 0.1287, 0.8732], ["Al", 0.8151, 0.0526, 0.7639], ["Al", 0.8008, 0.4637, 0.6546], ["Al", 0.509, 0.8505, 0.6557], ["O", 0.1815, 0.1059, 0.9111], ["O", 0.4559, 0.3144, 0.9133], ["Al", 0.1506, 0.5413, 0.8782], ["O", 0.026, 0.4902, 0.9629], ["N", 0.2646, 0.796, 0.7309], ["Al", 0.8243, 0.3619, 0.7152], ["O", 0.9688, 0.9962, 0.6398], ["O", 0.4784, 0.2698, 0.7898], ["Si", 0.0873, 0.4447, 0.6657], ["O", 0.9763, 0.4816, 0.8006], ["O", 0.2858, 0.5241, 0.7416], ["N", 0.1279, 0.984, 0.732], ["O", 0.6492, 0.9666, 0.7424], ["Al", 0.3072, 0.2402, 0.7792], ["O", 0.3083, 0.1477, 0.9627], ["O", 0.766, 0.6867, 0.7165], ["O", 0.5274, 0.9034, 0.6922], ["Al", 0.6571, 0.5583, 0.6924], ["Al", 0.7299, 0.2461, 0.9395], ["Si", 0.0266, 0.7163, 0.6573], ["Al", 0.4434, 0.9134, 0.7486], ["Al", 0.3655, 0.5091, 0.6623], ["O", 0.3753, 0.6802, 0.6408], ["Al", 0.845, 0.7014, 0.8111], ["O", 0.4092, 0.4136, 0.8572], ["O", 0.9689, 0.4888, 0.8651], ["O", 0.4629, 0.9438, 0.9649], ["Si", 0.2592, 0.3491, 0.8389], ["Si", 0.0214, 0.0196, 0.7535], ["O", 0.6701, 0.8262, 0.9665], ["Al", 0.7845, 0.9766, 0.946], ["O", 0.1575, 0.1946, 0.6912], ["O", 0.7279, 0.3483, 0.7563], ["N", 0.0001, 0.5247, 0.6463], ["O", 0.8768, 0.6525, 0.845], ["Al", 0.0943, 0.056, 0.8751], ["O", 0.8571, 0.6426, 0.7752], ["O", 0.8205, 0.3343, 0.9079], ["N", 0.1728, 0.8473, 0.6406], ["Al", 0.574, 0.4341, 0.9393], ["O", 0.3181, 0.3927, 0.8028], ["O", 0.7507, 0.4503, 0.6919], ["Si", 0.243, 0.1488, 0.7137]]}, "definitions": "The barrier for holes is the channel's valence edge less the insulator's, and that for electrons is the insulator's conduction edge less the channel's. By our own rule, the glass's valence edge passes over one filled level for every 20 anions, which in oxides usually puts it 0.2 to 0.7 eV under the highest, and with nitrogen can put it further. Its conduction edge passes over up to as many empty levels that are spread over fewer than ten atoms.", "run_times": ["r²SCAN and HSE06 on the channel's crystal (8 atoms): 8 s on 16 vCPUs (Intel Xeon).", "melt, quench and vibrations of the glass with PET-MAD, 6 runs (125 atoms): 2,406 to 3,298 s each on 4 vCPUs (AMD EPYC).", "r²SCAN relaxation of the glass in the DFT code, 6 runs (125 atoms): 117 to 375 s each on 16 vCPUs (AMD EPYC, Intel Xeon).", "levels of the glass in the DFT code, once with HSE06 and twice with dielectric-dependent PBE0, 6 runs (125 atoms): 243 to 320 s each on 16 vCPUs (AMD EPYC, Intel Xeon).", "melt and quench of the insulator on the channel with PET-MAD, 10 runs (294 atoms): 1,476 to 3,070 s each on 16 vCPUs (AMD EPYC).", "r²SCAN relaxation of the stack in the DFT code, 10 runs (390 atoms): 144 to 233 s each on 16 vCPUs (AMD EPYC, Intel Xeon)."]}